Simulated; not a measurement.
{"formula": "Y3Ga5O12", "space_group": "Ia-3d", "property": "the electronic and static permittivities, Born charges and optical vibrations at Γ", "method": {"name": "the dielectric response, starting from the crystal as relaxed in r²SCAN+D4", "program": "our DFT code", "run_in": "r²SCAN+D4", "as_run": ["Our DFT code calculated the response to a field by perturbation theory in r²SCAN, and the vibrations at Γ from displacements in r²SCAN+D4, for the relaxed crystal."], "by_quantity": ["birefringence: r²SCAN, of the electrons alone, at long wavelengths; in size", "electronic permittivity: r²SCAN", "refractive index: r²SCAN, of the electrons alone, at long wavelengths"], "in_general": "Perturbation theory gives the electronic permittivity and, except in most magnets, the Born charges. Where it can't take the ground state's functional, another stands in. Harmonic vibrations give the ions' part. Against measurements, r²SCAN's electronic permittivity was typically 5% off (HSE06's 2%), at worst 31% high or 66% low, and the top frequency 3%. Across 120 crystals, r²SCAN's static permittivity was typically 4% off below 20, and 21% above. Our DFT code gives the electrons' response and force constants. A repeat uses VASP. Our own scripts take slopes where runs give only forces or Berry phases, impose symmetry and sum rules, find the modes, and apply Gonze and Lee's formulas."}, "notes": ["Our DFT code calculated the response to a field by perturbation theory in r²SCAN, and the vibrations at Γ from displacements in r²SCAN+D4, for the relaxed crystal."], "structure": {"cell": {"a": 12.25}, "sites": [["Y", "24c", 0.125, 0, 0.25], ["Ga", "16a", 0, 0, 0], ["Ga", "24d", 0.375, 0, 0.25], ["O", "96h", 0.0277, 0.0555, 0.6499]], "relaxed_in": "r²SCAN+D4", "starting_structure": "a measured one from the Crystallography Open Database"}, "values": {"electronic_permittivity": "3.83 (in r²SCAN)", "static_permittivity": 12.3, "refractive_index": "1.957 (in r²SCAN)", "birefringence": "0 (in r²SCAN)", "lowest_optical_vibration_at_Γ_in_cm⁻¹": 106, "highest_vibration_at_Γ_without_the_longitudinal_shift_in_cm⁻¹": 757, "highest_vibration_at_Γ_with_the_longitudinal_shift_in_cm⁻¹": 757}, "notes_on_the_results": {"notes": ["Electronic permittivity ε∞, with the ions held: 3.83. Well below the gap and above the vibrations, the mean gives a refractive index of 1.957.", "Born charges in e, as means over directions: Y +3.77, Ga1 +3.33, Ga2 +2.77 (principal values +2.59, +2.59 and +3.13), O −2.19 (principal values −2.51, −2.07 and −1.99).", "Static permittivity, with the ions free and the cell held: 12.3. Of the 8.48 that the ions add to the mean, 3.40 comes from the vibration at 326 cm⁻¹ (kinetic energy 50% O, 27% Ga and 23% Y), 1.06 from that at 372 cm⁻¹ (73% O and 24% Ga) and 0.77 from that at 375 cm⁻¹ (72% O and 28% Ga). The lowest vibration that adds 0.1 or more is at 112 cm⁻¹ (75% Ga and 18% O), and adds 0.17. The polar vibrations' mean frequency, weighted by what each adds and taken over inverse squares, is 272 cm⁻¹.", "Optical vibrations at Γ, without the longitudinal shift, run from 106 to 757 cm⁻¹, and number 237. The lowest one's kinetic energy is 63% Y, 24% Ga and 13% O, and the highest one's 89% O. With the field that a long polar wave brings, the polar vibrations reach 723 cm⁻¹ at most, so the highest frequency is still the 757 of one that isn't polar."]}, "run_times": {"this_calculation": ["Our DFT code, r²SCAN+D4 finite-difference Γ-point phonons with their ground state (80 atoms, 3×3×3 k-mesh): 8.8 min on 16 vCPUs (AMD EPYC).", "Our DFT code, r²SCAN DFPT permittivity and Born charges with their ground state (80 atoms, 3×3×3 k-mesh): 3.7 min on 16 vCPUs (AMD EPYC).", "Together these used 3.4 vCPU-hours."]}}